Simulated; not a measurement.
{"formula": "Ba2InGa2Sb4", "space_group": "C2/m", "property": "Bader charges", "method": {"name": "r²SCAN+rVV10, with Bader's analysis of the density", "program": "our DFT code", "known_error": "In our tests on over 100 crystals, our DFT code's and VASP's mean charges of an element differed by 0.01 e in the median, and by about 0.3 e at most, in perchlorates, where our DFT code's match a calculation with all the electrons."}, "notes": ["Sites are numbered by element in the order of the structure's list, and are given only where an element's atoms differ by 0.05 e or more.", "A Bader charge is not an oxidation state: in a salt it's usually smaller, and in an alloy it also counts how the atoms share the space.", "Our own script averages the atoms' charges, and gives any maximum of the density on a bond between two like atoms of a non-metal or metalloid to those atoms.", "Electrons between the atoms, as in an electride, count as an atom's unless the density has a maximum there.", "The values leave out spin–orbit coupling."], "structure": {"cell": {"a": 16.982, "b": 4.987, "c": 7.067, "beta": 112.79}, "sites": [["Ba", "4i", 0.1394, 0, 0.5919], ["In", "2a", 0, 0, 0], ["Ga", "4i", 0.3333, 0, 0.0217], ["Sb", "4i", 0.2002, 0, 0.167], ["Sb", "4i", 0.5, 0, 0.278]], "relaxed_in": "r²SCAN+rVV10", "starting_structure": "a calculated one from the Alexandria database"}, "values": {"mean_charges_e": {"Ba": 1.3, "In": 0.38, "Ga": 0.12, "Sb": -0.8}, "charges_of_unlike_sites_e": {"Sb1": -0.84, "Sb2": -0.76}, "mean_basin_volumes_Å3": {"Ba": 28.5, "In": 24.8, "Ga": 20.6, "Sb": 38.2}}, "ground_state": {"method": "r²SCAN+rVV10", "program": "our DFT code", "energy_above_hull_meV_per_atom": 55, "magnetic_order": "none"}, "run_times": {"this_property": ["Our DFT code, r²SCAN+rVV10 single point with Bader charges (9 atoms, 320 k-points): 18 s on 16 vCPUs (AMD EPYC)."]}}